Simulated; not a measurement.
{"formula": "AgRuF7", "space_group": "P2_1/c", "property": "a calculation that gave no result", "of": {"calculation": "a fit to the energies of spin orders", "settings": {"transition": "Néel"}}, "method": {"name": "a fit to the energies of spin orders, for the crystal as relaxed in r²SCAN+rVV10", "program": "The DFT code for the ground state"}, "notes": ["The remaining notes are on the crystal's structure and ground state.", "A non-collinear magnetic order, of which none was calculated, may be lower.", "Without a U, the gap in r²SCAN+rVV10 of a compound with moments on an open d shell can be several times too narrow.", "r²SCAN+rVV10 can choose the wrong magnetic order, or give one to a crystal that really has none."], "caution": "The crystal's structure or ground state is in some doubt; see the notes after the results.", "structure": {"cell": {"a": 8.362, "b": 5.349, "c": 11.865, "beta": 112.99}, "sites": [["Ag", "4e", 0.1552, 0.1882, 0.2215], ["Ru", "4e", 0.2868, 0.6943, 0.0563], ["F", "4e", 0.0251, 0.6212, 0.7349], ["F", "4e", 0.0486, 0.7438, 0.4973], ["F", "4e", 0.2741, 0.5267, 0.1957], ["F", "4e", 0.2443, 0.1023, 0.4713], ["F", "4e", 0.3238, -0.0036, 0.1491], ["F", "4e", 0.3053, 0.6311, 0.4294], ["F", "4e", 0.4761, 0.1359, 0.3781]], "relaxed_in": "r²SCAN+rVV10", "starting_structure": "a measured one from the Crystallography Open Database"}, "ground_state": {"method": "r²SCAN+rVV10", "program": "dft", "energy_above_hull_meV_per_atom": 0, "magnetic_order": "antiferromagnetic"}, "notes_on_the_results": {"notes": ["The calculation in r²SCAN+rVV10 gave no ordering temperature. The couplings were to be fitted to the energies of collinear orders. 12 runs were made, in cells of up to 72 atoms, of which 9 are left out, for moments that changed their sizes or directions. The k-meshes have 36 points. That leaves too few to fix the couplings, so there are no values. Spins that turn over or change size with their order don't follow a Heisenberg model.", "The remaining notes are on the crystal's structure and ground state.", "Its volume ends 6% smaller than in the measured structure from which it began. The calculation leaves out thermal and zero-point expansion.", "The ground state leaves out spin–orbit coupling, which is strong on Ru, and can change or remove the moments, and with them the order and any gap."]}, "run_times": {"this_calculation": ["r²SCAN+rVV10 single point, 12 runs (spin-polarised): from 15 s (36 atoms, 36 k-points) to 53 s (72 atoms, 24 k-points) on 16 vCPUs (AMD EPYC), summing to 6.3 min."]}}